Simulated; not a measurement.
{"formula": "KCu2H3S2O10", "space_group": "C2/m", "property": "electric field gradients and quadrupole couplings", "method": {"name": "r²SCAN+U (U = 3 eV on Cu)", "program": "dft", "known_error": "In our tests on 74 crystals, none a known magnet or with a U, 83 quadrupole couplings lay typically 10% from the measured ones, but small ones can be far off, and in four salts with nearly degenerate d orbitals Fe's Mössbauer splittings were mostly 1.6 to 3 times too large."}, "notes": ["The gradients are for atoms at rest. Vzz is the tensor's principal value of largest size. A coupling is the size of eQVzz/h, for the isotope's tabulated quadrupole moment Q (Stone, IAEA, INDC(NDS)-0833, 2021). A site's number counts its element's sites in the structure's order.", "The gradients are those of the magnetic state, whose order, uneven filling of the orbitals or slight distortion can give a site a gradient or an asymmetry that the structure's symmetry forbids. Where it makes a site's atoms differ, the largest is given. An NQR line leaves out the hyperfine field of that order, which would split it.", "Our tests had no ²H. Where water or a CH₃, NH₃ or NH₄ group turns, a measured coupling is an average, and can be far smaller.", "The remaining notes are on the crystal's structure and ground state.", "In our tests on ten oxides and oxychlorides of divalent Cu, the gap in r²SCAN with a U missed measured ones by 0.4 eV on average, and was from 1.0 too narrow to 0.4 too wide.", "r²SCAN+U can choose the wrong magnetic order, or give one to a crystal that really has none."], "caution": "Some of these results are doubtful; see the notes after them.", "structure": {"cell": {"a": 8.933, "b": 6.257, "c": 7.679, "beta": 117.8}, "sites": [["K", "2a", 0, 0, 0], ["Cu", "4f", 0.25, 0.25, 0.5], ["H", "2c", 0, 0, 0.5], ["H", "4i", 0.2007, 0, 0.7159], ["S", "4i", 0.4206, 0, 0.212], ["O", "4i", 0.153, 0, 0.5725], ["O", "4i", 0.3135, 0, 1], ["O", "4i", 0.3167, 0, 0.3163], ["O", "8j", 0.03, 0.3044, 0.2702]], "relaxed_in": "r²SCAN+U (U = 3 eV on Cu)", "starting_structure": "a calculated one from the Materials Cloud three-dimensional crystals database, as copied in the data set Massive Atomic Diversity"}, "values": {"sites": {"K": {"Vzz_1e21_V_per_m2": 0.67, "asymmetry": 0.95, "isotope": "39K", "quadrupole_coupling_size_MHz": 0.976, "highest_NQR_line_MHz": 0.556}, "Cu": {"Vzz_1e21_V_per_m2": -19.9, "asymmetry": 0.04, "Vzz_axis": "at 86° to its shortest bond (to O)", "isotope": "63Cu", "quadrupole_coupling_size_MHz": 106, "highest_NQR_line_MHz": 52.8}, "H1": {"Vzz_1e21_V_per_m2": 0.25, "asymmetry": 0.98, "isotope": "2H", "quadrupole_coupling_size_MHz": 0.017, "highest_NQR_line_MHz": 0.017}, "H2": {"Vzz_1e21_V_per_m2": 3.62, "asymmetry": 0.03, "isotope": "2H", "quadrupole_coupling_size_MHz": 0.25, "highest_NQR_line_MHz": 0.189}, "S": {"Vzz_1e21_V_per_m2": -2.24, "asymmetry": 0.83, "isotope": "33S", "quadrupole_coupling_size_MHz": 3.76, "highest_NQR_line_MHz": 2.08}, "O1": {"Vzz_1e21_V_per_m2": 8.19, "asymmetry": 0.29, "isotope": "17O", "quadrupole_coupling_size_MHz": 5.07, "highest_NQR_line_MHz": 1.5}, "O2": {"Vzz_1e21_V_per_m2": 13.5, "asymmetry": 0.1, "isotope": "17O", "quadrupole_coupling_size_MHz": 8.34, "highest_NQR_line_MHz": 2.5}, "O3": {"Vzz_1e21_V_per_m2": 14.1, "asymmetry": 0.14, "isotope": "17O", "quadrupole_coupling_size_MHz": 8.7, "highest_NQR_line_MHz": 2.6}, "O4": {"Vzz_1e21_V_per_m2": 14.5, "asymmetry": 0.35, "isotope": "17O", "quadrupole_coupling_size_MHz": 8.95, "highest_NQR_line_MHz": 2.63}}}, "ground_state": {"method": "r²SCAN+U", "program": "dft", "energy_above_hull_meV_per_atom": 0, "magnetic_order": "antiferromagnetic"}, "notes_on_the_results": {"notes": ["Among the atoms of Cu, Vzz lies along 2 different directions.", "By Löwdin's projections, Cu's d orbitals hold 9.23 electrons, and dxy + dx²−y² − (dxz + dyz)/2 − dz² is −0.71, with z along the axis of Vzz. These counts move charge from anions to cations, so they compare only between sites with like neighbours, and to about 0.03 electron. A positive imbalance makes Vzz more positive, but uneven p orbitals, which aren't counted, often outweigh it.", "Where the asymmetry is near 1, Vzz's sign and axis say little.", "The remaining notes are on the crystal's structure and ground state.", "The electrons with a U may settle in several states, and this is the lowest that a search found in this cell."]}, "run_times": {"this_property": ["r²SCAN+U single point with electric field gradients (18 atoms, 245 k-points, spin-polarised): 40 s on 16 vCPUs (AMD EPYC).", "r²SCAN+U single point (18 atoms, 245 k-points, spin-polarised): 51 s on 16 vCPUs (AMD EPYC).", "Together these used 24 vCPU-minutes."]}}